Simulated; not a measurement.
{"formula": "Ca2Rh2Zn15", "space_group": "R-3m", "property": "Bader charges", "method": {"name": "r²SCAN, with Bader's analysis of the density", "program": "our DFT code", "known_error": "In our tests on over 100 crystals, our DFT code's and VASP's mean charges of an element differed by 0.01 e in the median, and by about 0.3 e at most, in perchlorates, where our DFT code's match a calculation with all the electrons."}, "notes": ["Sites are numbered by element in the order of the structure's list, and are given only where an element's atoms differ by 0.05 e or more.", "A Bader charge is not an oxidation state: in a salt it's usually smaller, and in an alloy it also counts how the atoms share the space.", "Our own script averages the atoms' charges, and gives any maximum of the density on a bond between two like atoms of a non-metal or metalloid to those atoms.", "Electrons between the atoms, as in an electride, count as an atom's unless the density has a maximum there."], "structure": {"cell": {"a": 8.938, "c": 12.87}, "sites": [["Ca", "6c", 0, 0, 0.3367], ["Rh", "6c", 0, 0, 0.1069], ["Zn", "9d", 0.5, 0, 0.5], ["Zn", "18f", 0.2828, 0, 0], ["Zn", "18h", 0.1651, 0.8349, 0.1822]], "relaxed_in": "r²SCAN", "starting_structure": "a calculated one from the Alexandria database"}, "values": {"mean_charges_e": {"Ca": 1.38, "Rh": -0.69, "Zn": -0.09}, "charges_of_unlike_sites_e": {"Zn1": -0.01, "Zn2": -0.09, "Zn3": -0.13}, "mean_basin_volumes_Å3": {"Ca": 13.8, "Rh": 18.8, "Zn": 15.4}}, "ground_state": {"method": "r²SCAN", "program": "our DFT code", "energy_above_hull_meV_per_atom": 41, "magnetic_order": "none"}, "run_times": {"this_property": ["Our DFT code, r²SCAN single point with Bader charges (19 atoms, 400 k-points): 26 s on 16 vCPUs (Intel Xeon)."]}}